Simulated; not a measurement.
{"formula": "Cs3TlHg2Br8", "space_group": "P-3m1", "property": "band gap", "method": {"name": "HSE06, without phonons or spin–orbit coupling, but for the values that name the coupling", "program": "dft", "known_error": "In our tests on 150 semiconductors to which it gave 1 to 4 eV, HSE06 missed the measured gap by 0.3 eV on average, and was up to about 1 eV too narrow in ionic ones."}, "notes": ["The change that spin–orbit coupling makes to the gap is from HSE06 made self-consistent with it.", "In our tests on five halides of Tl or Pb, HSE06's gap with the coupling was 0.4 to 1.0 eV narrower than the measured one."], "structure": {"cell": {"a": 7.917, "c": 10.379}, "sites": [["Cs", "1a", 0, 0, 0], ["Cs", "2d", "1/3", "2/3", 0.4056], ["Tl", "1b", 0, 0, 0.5], ["Hg", "2d", "1/3", "2/3", 0.8316], ["Br", "2d", "1/3", "2/3", 0.0742], ["Br", "6i", 0.1663, 0.8337, 0.7]], "relaxed_in": "r²SCAN+rVV10", "starting_structure": "a calculated one from the Alexandria database"}, "values": {"band_gap_eV": 2.5, "gap_type": "indirect", "valence_top_at": "K", "conduction_bottom_at": "A", "least_direct_gap_eV": 3.05, "least_direct_gap_at": "M", "band_gap_with_spin_orbit_eV": 2.42, "least_direct_gap_with_spin_orbit_eV": 2.98}, "ground_state": {"method": "r²SCAN+rVV10", "program": "dft", "energy_above_hull_meV_per_atom": 55, "band_gap_eV": 2.0, "band_gap_with_spin_orbit_eV": 1.93, "magnetic_order": "none"}, "run_times": {"this_property": ["HSE06 single point with band energies, 2 runs (14 atoms, bands at 2 k-points): 28 s (9 k-points) and 47 s (18 k-points) on 16 vCPUs (Intel Xeon).", "HSE06+SOC single point with band energies (14 atoms, 9 k-points, bands at 2 k-points): 1.9 min on 32 vCPUs (Intel Xeon).", "Together these used 82 vCPU-minutes."]}}